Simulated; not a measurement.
{"formula": "SrAu3Al2", "space_group": "Cmcm", "property": "plasma frequency and Fermi velocity", "method": {"name": "r²SCAN", "program": "The DFT code and BoltzTraP2 26.3.1", "known_error": "In our tests on 28 metals, its plasma frequencies missed the measured ones by 13% in the median and were mostly too high, most of all in the magnets Fe and FeSn, at 1.7 and 2.6 times the measured."}, "notes": ["BoltzTraP2 interpolated the bands from 2518 irreducible k-points. The sums over the Fermi surface are at 300 K, without spin–orbit coupling. The plasma frequency is Drude's, unscreened. All electrons are taken to have one mean free path λ, which isn't calculated. Correlations that make electrons heavier are left out."], "values": {"plasma_frequency_eV": 3.94, "rms_fermi_velocity_1e5_m_per_s": 5.61, "resistivity_times_mean_free_path_1e-16_ohm_m2": 19.5, "lowest_plasma_frequency_eV": 3.51, "highest_plasma_frequency_eV": 4.39, "resistivity_times_mean_free_path_along_best_axis_1e-16_ohm_m2": 16.5, "resistivity_times_mean_free_path_along_worst_axis_1e-16_ohm_m2": 23.9}, "structure": {"cell": {"a": 10.728, "b": 8.503, "c": 5.515}, "sites": [["Sr", "4c", 0, 0.1803, 0.25], ["Au", "4c", 0, 0.5679, 0.25], ["Au", "8g", 0.1917, 0.7896, 0.25], ["Al", "8e", 0.2968, 0, 0]], "relaxed_in": "r²SCAN", "starting_structure": "a calculated one from the Alexandria database"}, "ground_state": {"method": "r²SCAN", "program": "dft", "energy_above_hull_meV_per_atom": 0, "magnetic_order": "none"}, "notes_on_the_results": {"notes": ["The plasma frequency is 4.39 eV along b, 3.86 along c and 3.51 along a, with a root mean square of 3.94. On their own k-mesh, these sums have 0.39 states per eV and atom at the Fermi level.", "The resistivity times λ is 16.5 × 10⁻¹⁶ Ω m² along b, 19.6 along c and 23.9 along a, with a harmonic mean of 19.5."]}, "run_times": {"this_property": ["r²SCAN single point with band energies, 11 runs (12 atoms, 192 k-points): from 10 s (bands at 58 k-points) to 35 s (bands at 840 k-points) on 16 vCPUs (AMD EPYC), summing to 4.6 min.", "BoltzTraP2, band interpolation and Boltzmann transport, 5 runs (12 atoms, 6 bands): from 4 s (58 irreducible k-points) to 41 s (2,518 irreducible k-points) on 4 vCPUs (AMD EPYC), summing to 63 s.", "Together these used 78 vCPU-minutes."]}}